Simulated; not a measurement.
{"formula": "C13H14O3S", "space_group": "P-1", "property": "orbital make-up of the electronic states", "method": {"name": "r²SCAN+rVV10, with Löwdin's projections of the states", "program": "our DFT code", "known_error": "In our tests on 61 crystals, our DFT code and VASP agreed within 0.05 eV on a centre and 1 point on a share nine times in ten, but another choice of orbitals often changes a share by 10 to 60% of itself, and typically moves a centre by 0.1 eV, or by 0.3 for an early metal's d and 0.7 for a metal's p."}, "notes": ["Our DFT code projects the states on free atoms' orbitals, made orthogonal by Löwdin's method, and our own script averages over energy, so counts and shares are approximate.", "A shell's centre is the mean energy of the middle 80% of its filled states, over all its element's atoms, and its marks are the means around their 10% and 90% points. Its count includes its share of the bonds, so a formally empty shell has one too.", "Energies are from the valence-band top, and states are counted down to −12 eV. A shell may have gaps between its marks, so its centre is a mean and needn't be a level. Weight in a distant band can pull a mark far out, and the centre too.", "The shares of the highest filled and the lowest empty state are means over any states that are degenerate with them. Those within 0.3 eV can differ, since a flatter band nearby can outweigh that state.", "The rest of the states lies in shells that aren't named, such as most elements' outer s, or in no orbital, as between the atoms.", "The remaining notes are on the crystal's structure and ground state.", "In a crystal of molecules, the gap in r²SCAN+rVV10 was typically 35 to 45% narrower than by G₀W₀ in our tests."], "caution": "Some of these results are doubtful; see the notes after them.", "structure": {"cell": {"a": 5.014, "b": 7.822, "c": 14.866, "alpha": 95.84, "beta": 92.88, "gamma": 89.74}, "sites": [["C", "2i", 0.0313, 0.0707, 0.1565], ["C", "2i", 0.0398, 0.8821, 0.7574], ["C", "2i", 0.1191, 0.3041, 0.0573], ["C", "2i", 0.1749, 0.5591, 0.6925], ["C", "2i", 0.2236, 0.1477, 0.1001], ["C", "2i", 0.2419, 0.8284, 0.4065], ["C", "2i", 0.2466, 0.9985, 0.7393], ["C", "2i", 0.2842, 0.1106, 0.8182], ["C", "2i", 0.3469, 0.6847, 0.4611], ["C", "2i", 0.3778, 0.7418, 0.2468], ["C", "2i", 0.4019, 0.0169, 0.6657], ["C", "2i", 0.4087, 0.8526, 0.3274], ["C", "2i", 0.4703, 0.242, 0.8277], ["H", "2i", 0.0357, 0.8009, 0.3821], ["H", "2i", 0.131, 0.4511, 0.6417], ["H", "2i", 0.1942, 0.5794, 0.9804], ["H", "2i", 0.1895, 0.5143, 0.7595], ["H", "2i", 0.2172, 0.6668, 0.5163], ["H", "2i", 0.2355, 0.9496, 0.4503], ["H", "2i", 0.2298, 0.6401, 0.2424], ["H", "2i", 0.2799, 0.0539, 0.0446], ["H", "2i", 0.3634, 0.6173, 0.6786], ["H", "2i", 0.3567, 0.563, 0.4182], ["H", "2i", 0.4062, 0.187, 0.1396], ["H", "2i", 0.3758, 0.9299, 0.6043], ["H", "2i", 0.4515, 0.2868, 0.5098], ["H", "2i", 0.496, 0.3278, 0.8895], ["O", "2i", 0.114, 0.0684, 0.8822], ["O", "2i", 0.142, 0.6845, 0.9499], ["O", "2i", 0.2719, 0.4088, 0.0315], ["S", "2i", 0.0952, 0.287, 0.316]], "relaxed_in": "r²SCAN+rVV10", "starting_structure": "a measured one from the Crystallography Open Database"}, "values": {"filled_shells": {"C 2p": {"electrons_per_atom": 2.8, "centre_eV": -5.06, "lower_mark_eV": -9.3, "upper_mark_eV": -1.3}, "H 1s": {"electrons_per_atom": 0.7, "centre_eV": -5.65, "lower_mark_eV": -10.6, "upper_mark_eV": -2.9}, "O 2p": {"electrons_per_atom": 4.5, "centre_eV": -5.19, "lower_mark_eV": -9.6, "upper_mark_eV": -2.2}, "S 3p": {"electrons_per_atom": 4.0, "centre_eV": -2.47, "lower_mark_eV": -6.5, "upper_mark_eV": -0.1}}, "shares_within_0.3_eV_of_the_valence_band_top_percent": {"C 2p": 61, "S 3p": 30, "O 2p": 5, "H 1s": 3, "the rest": 2}, "shares_within_0.3_eV_of_the_conduction_band_bottom_percent": {"C 2p": 82, "O 2p": 7, "H 1s": 3, "S 3p": 1, "the rest": 7}, "shares_of_the_highest_filled_state_percent": {"C 2p": 46, "S 3p": 44, "O 2p": 5, "H 1s": 3, "the rest": 2}, "shares_of_the_lowest_empty_state_percent": {"C 2p": 87, "H 1s": 3, "O 2p": 2, "the rest": 7}}, "ground_state": {"method": "r²SCAN+rVV10", "program": "our DFT code", "energy_above_hull_meV_per_atom": 157, "magnetic_order": "none"}, "notes_on_the_results": {"notes": ["What a shell has below the lowest energy that is counted, as in the 2s bands of N, O and F, is left out, so its count can be short. That limit may run through a band here, so the marks and centres of H 1s may depend on it.", "The remaining notes are on the crystal's structure and ground state.", "Its volume ends 6% smaller than in the measured structure from which it began. The calculation leaves out thermal and zero-point expansion."]}, "run_times": {"this_property": ["Our DFT code, r²SCAN+rVV10 single point with density of states (62 atoms, 60 k-points, 308-point k-mesh for the density of states): 2.0 min on 16 vCPUs (AMD EPYC)."]}}